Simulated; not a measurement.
{"formula": "KLiSrBr4", "space_group": "P2_1/m", "property": "electric field gradients and quadrupole couplings", "method": {"name": "r²SCAN+rVV10", "program": "dft", "known_error": "In our tests on 74 crystals, 83 quadrupole couplings of various elements lay typically 10% from the measured ones, and within 25% four times in five, though small ones can be far off."}, "notes": ["The gradients are for atoms at rest. Vzz is the tensor's principal value of largest size. A coupling is the size of eQVzz/h, for the isotope's tabulated quadrupole moment Q (Stone, IAEA, INDC(NDS)-0833, 2021). A site's number counts its element's sites in the structure's order.", "The remaining notes are on the crystal's structure and ground state.", "The gap of a halide in r²SCAN+rVV10 is typically 25 to 35% too narrow, by our tests."], "values": {"sites": {"K": {"Vzz_1e21_V_per_m2": -0.85, "asymmetry": 0.79, "isotope": "39K", "quadrupole_coupling_size_MHz": 1.24, "highest_NQR_line_MHz": 0.679}, "Li": {"Vzz_1e21_V_per_m2": -0.037, "asymmetry": 0.26, "isotope": "7Li", "quadrupole_coupling_size_MHz": 0.036, "highest_NQR_line_MHz": 0.018}, "Sr": {"Vzz_1e21_V_per_m2": 4.37, "asymmetry": 0.58, "isotope": "87Sr", "quadrupole_coupling_size_MHz": 32.2, "highest_NQR_line_MHz": 5.22}, "Br1": {"Vzz_1e21_V_per_m2": -3.61, "asymmetry": 0.51, "Vzz_axis": "along b", "isotope": "79Br", "quadrupole_coupling_size_MHz": 26.9, "highest_NQR_line_MHz": 14.0}, "Br2": {"Vzz_1e21_V_per_m2": 1.19, "asymmetry": 0.57, "Vzz_axis": "at 20° to its shortest bond (to Li)", "isotope": "79Br", "quadrupole_coupling_size_MHz": 8.87, "highest_NQR_line_MHz": 4.67}, "Br3": {"Vzz_1e21_V_per_m2": -5.73, "asymmetry": 0.22, "Vzz_axis": "at 14° to its shortest bond (to Li)", "isotope": "79Br", "quadrupole_coupling_size_MHz": 42.8, "highest_NQR_line_MHz": 21.5}}}, "structure": {"cell": {"a": 7.088, "b": 7.183, "c": 8.843, "beta": 108.42}, "sites": [["K", "2e", 0.2508, 0.25, 0.4399], ["Li", "2e", 0.7302, 0.25, 0.808], ["Sr", "2e", 0.2716, 0.25, 0.943], ["Br", "2e", 0.9296, 0.25, 0.6301], ["Br", "2e", 0.9354, 0.25, 0.0895], ["Br", "4f", 0.4886, 0.5054, 0.7675]], "relaxed_in": "r²SCAN+rVV10", "starting_structure": "a calculated one from the Alexandria database"}, "ground_state": {"method": "r²SCAN+rVV10", "program": "dft", "energy_above_hull_meV_per_atom": 39, "magnetic_order": "none"}, "notes_on_the_results": {"notes": ["By Löwdin's projections, Br1's p orbital along the axis of Vzz holds 1.91 electrons, and the two across it 1.87 each on average; Br2's p orbital along the axis of Vzz holds 1.87 electrons, and the two across it 1.86 each on average; Br3's p orbital along the axis of Vzz holds 1.88 electrons, and the two across it 1.85 each on average. These counts move charge from anions to cations, so they compare only between sites with like neighbours, and to about 0.03 electron. In our tests an imbalance of under 0.2 electron followed the gradient poorly."]}, "run_times": {"this_property": ["r²SCAN+rVV10 single point with electric field gradients (14 atoms, 96 k-points): 13 s on 16 vCPUs (Intel Xeon).", "r²SCAN+rVV10 single point (14 atoms, 96 k-points): 24 s on 16 vCPUs (Intel Xeon).", "Together these used 9.9 vCPU-minutes."]}}